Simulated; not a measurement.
{"formula": "Ni2RhZn2", "space_group": "C2/m", "property": "plasma frequency and Fermi velocity", "method": {"name": "r²SCAN", "program": "The DFT code and BoltzTraP2 26.3.1", "known_error": "In our tests on 28 metals, its plasma frequencies missed the measured ones by 13% in the median and were mostly too high, most of all in the magnets Fe and FeSn, at 1.7 and 2.6 times the measured."}, "notes": ["BoltzTraP2 interpolated the bands from 2461 irreducible k-points. The sums over the Fermi surface are at 300 K, without spin–orbit coupling. The plasma frequency is Drude's, unscreened. All electrons are taken to have one mean free path λ, which isn't calculated. Correlations that make electrons heavier are left out."], "structure": {"cell": {"a": 8.048, "b": 3.699, "c": 5.724, "beta": 134.48}, "sites": [["Ni", "4i", 0.1958, 0, 0.5934], ["Rh", "2a", 0, 0, 0], ["Zn", "4i", 0.4086, 0, 0.2078]], "relaxed_in": "r²SCAN", "starting_structure": "a calculated one from the Alexandria database"}, "values": {"plasma_frequency_eV": 4.41, "rms_fermi_velocity_1e5_m_per_s": 3.61, "resistivity_times_mean_free_path_1e-16_ohm_m2": 11.1, "lowest_plasma_frequency_eV": 3.44, "highest_plasma_frequency_eV": 5.45, "resistivity_times_mean_free_path_along_best_axis_1e-16_ohm_m2": 8.45, "resistivity_times_mean_free_path_along_worst_axis_1e-16_ohm_m2": 13.9}, "ground_state": {"method": "r²SCAN", "program": "dft", "energy_above_hull_meV_per_atom": 117, "magnetic_order": "none"}, "notes_on_the_results": {"notes": ["The plasma frequency is 5.45 eV along a, 4.09 along b and 3.44 normal to the ab plane, with a root mean square of 4.41. On their own k-mesh, these sums have 0.69 states per eV and atom at the Fermi level.", "The resistivity times λ is 8.45 × 10⁻¹⁶ Ω m² along a, 12.5 along b and 13.9 normal to the ab plane, with a harmonic mean of 11.1."]}, "run_times": {"this_property": ["r²SCAN single point with band energies, 3 runs (5 atoms, 768 k-points): from 24 s (bands at 328 k-points) to 32 s (bands at 320 k-points) on 4 vCPUs (Intel Xeon), summing to 82 s.", "r²SCAN single point with band energies, 3 runs (5 atoms, 768 k-points): from 7 s (bands at 913 k-points) to 15 s (bands at 1,230 k-points) on 16 vCPUs, summing to 29 s.", "BoltzTraP2, band interpolation and Boltzmann transport, 3 runs (5 atoms, 5 bands): from 11 s (328 irreducible k-points) to 32 s (2,461 irreducible k-points) on 4 vCPUs (Intel Xeon), summing to 55 s.", "Together these used 17 vCPU-minutes."]}}